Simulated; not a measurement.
{"formula": "NbNi9Sn2", "space_group": "P4/mmm", "property": "relaxed structure and formation energy", "method": {"name": "r²SCAN", "program": "dft", "known_error": "On alloys and other crystals with few anions or none in our tests, it missed measured formation enthalpies by 0.05 eV per atom and volumes by 1.5% on average. Its competing phases and elements may have used any of our builds. Put on one zero, their energies agreed within 0.13 meV per atom in nine of ten, but about one magnetic run in fifty ended in another state."}, "notes": ["A learned potential took the relaxation's first steps, and DFT finished it. No distortion of lower symmetry was looked for, except any that an order of spins or orbitals brings, so the crystal may be unstable against one.", "The values with spin–orbit coupling rest on a further run, with no atom moved. All the others leave it out.", "The hull is built from a list of measured and predicted phases of these elements, in the same method. Most of those were relaxed by a learned potential and then loosely by DFT, which in a few left the potential's cell as it was.", "In our tests the cohesive energies of 22 transition metals missed by 0.4 eV per atom on average, and a compound carries its elements' errors in proportion.", "The states at the Fermi level are averaged over about 0.1 eV.", "A label such as Ni1 counts that element's sites, in the structure's order.", "The formation energy is relative to bcc Nb, ferromagnetic fcc Ni and grey Sn.", "Our list of phases has no other structure of this formula, so none was compared.", "r²SCAN puts grey tin, the reference for Sn, about 0.1 eV per atom too far below white tin, the metal (against the real difference in Mehl et al., arXiv:2010.07168). So a metal's formation energy can be about 0.1 eV too high for each Sn atom, as our fit to measured intermetallics also finds, with a wide scatter. That changes its energy above the hull only where elemental Sn is a competing phase."], "values": {"formation_energy_eV_per_atom": -0.184, "energy_above_hull_meV_per_atom": 1, "cohesive_energy_eV_per_atom": 4.75, "band_gap_eV": 0.0, "states_at_fermi_level_per_eV_per_atom": 0.35, "unenhanced_sommerfeld_coefficient_mJ_per_K2_per_mol_of_atoms": 0.81, "density_g_per_cm3": 9.6, "volume_Å3_per_atom": 12.37, "magnetic_order": "none", "formation_energy_with_spin_orbit_eV_per_atom": -0.184, "band_gap_with_spin_orbit_eV": 0.0, "states_at_fermi_level_with_spin_orbit_per_eV_per_atom": 0.35, "dimensions_of_bonding": 3, "is_polar": false, "nearest_neighbours_Å": {"Nb–Ni": 2.54, "Ni–Ni": 2.54, "Ni–Sn": 2.6}, "neighbours": {"Nb": "12 Ni (8 at 2.54 and 4 at 2.60 Å) [cuboctahedron]", "Ni1": "8 Ni at 2.54 Å and 4 Nb at 2.60 Å [cuboctahedron]", "Ni2": "4 Sn at 2.60 Å and 8 Ni (4 at 2.60 and 4 at 2.62 Å) [cuboctahedron]", "Ni3": "4 Sn at 2.60 Å and 8 Ni at 2.62 Å [cuboctahedron]", "Ni4": "2 Nb at 2.54 Å, 8 Ni (2 at 2.54, 4 at 2.60 and 2 at 2.62 Å) and 2 Sn at 2.64 Å [cuboctahedron]", "Sn": "12 Ni (8 at 2.60 and 4 at 2.64 Å) [cuboctahedron]"}, "shortest_distances_of_other_pairs_Å": {"Nb–Sn": 3.65, "Sn–Sn": 3.67, "Nb–Nb": 3.68}, "lowest_mixture_of_other_formulas": [{"formula": "NbNi12Sn3", "space_group": "P4/mmm", "share_of_atoms": 0.889, "formation_energy_eV_per_atom": -0.173, "structure_is_from": "Alexandria"}, {"formula": "NbNi3", "space_group": "Pmmn", "share_of_atoms": 0.111, "formation_energy_eV_per_atom": -0.281, "structure_is_from": "the Materials Project"}], "energy_above_that_mixture_meV_per_atom": 1}, "structure": {"cell": {"a": 3.679, "c": 10.972}, "sites": [["Nb", "1a", 0, 0, 0], ["Ni", "1c", 0.5, 0.5, 0], ["Ni", "2e", 0, 0.5, 0.5], ["Ni", "2h", 0.5, 0.5, 0.3305], ["Ni", "4i", 0, 0.5, 0.1601], ["Sn", "2g", 0, 0, 0.3329]], "relaxed_in": "r²SCAN", "before_relaxation": {"source": "a calculated one, made by putting other elements into a structure from the Materials Project or the Crystallography Open Database and relaxing it with the learned potential PET-OMat", "space_group": "P4/mmm", "cell": {"a": 3.711, "c": 11.108}, "sites": [["Nb", "1a", 0, 0, 0], ["Ni", "1c", 0.5, 0.5, 0], ["Ni", "2e", 0, 0.5, 0.5], ["Ni", "2h", 0.5, 0.5, 0.3305], ["Ni", "4i", 0, 0.5, 0.1603], ["Sn", "2g", 0, 0, 0.3334]]}}, "notes_on_the_results": {"notes": ["The relaxed crystal is itself among the listed phases, one from Alexandria.", "No lower state came from starting with parallel or opposed spins."]}, "run_times": {"relaxation_and_ground_state": ["The learned potential PET-OMat, first guess at the structure, which DFT may not use (12 atoms): 7 s on 4 vCPUs (AMD EPYC).", "r²SCAN single point, 9 runs (12 atoms): from 11 s (200 k-points, light settings) to 38 s (200 k-points, spin-polarised, light settings) on 4 vCPUs (AMD EPYC), summing to 3.1 min.", "r²SCAN single point, 2 runs (24 atoms, 100 k-points, spin-polarised, light settings): 18 to 25 s each on 16 vCPUs (AMD EPYC).", "r²SCAN relaxation (12 atoms, 256 k-points, 5 steps): 9 s on 16 vCPUs (AMD EPYC).", "r²SCAN single point with band energies (12 atoms, 288 k-points, bands at 149 k-points): 13 s on 16 vCPUs (AMD EPYC).", "r²SCAN single point with density of states (12 atoms, 128 k-points, 1,024-point k-mesh for the density of states): 21 s on 4 vCPUs (AMD EPYC).", "r²SCAN+SOC single point with density of states (12 atoms, 128 k-points, 1,024-point k-mesh for the density of states): 28 s on 16 vCPUs (AMD EPYC).", "Together these used 39 vCPU-minutes."]}}